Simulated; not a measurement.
{"material": "Al0.67Sc0.33N with La on 16.7% of the cation sites, as a (0001) film at +2% biaxial strain", "series": ["Wurtzites with 8 La on cation sites, in a cell of 48 formula units, as a film at +2% strain: the host changes", "Al0.67Sc0.33N with 8 X on cation sites, in a cell of 48 formula units, as a film at +2% strain: the element X changes", "Al0.67Sc0.33N with n La on cation sites, in a cell of 48 formula units, as a film at +2% strain: the number n changes", "Al0.67Sc0.33N with 8 La on cation sites, in a cell of 48 formula units, as a film: the strain changes"], "method": "Plane-wave PAW DFT in our DFT code, with static nuclei, in a neutral periodic cell of 48 formula units, Al24Sc16La8N48. Structures were searched with the learned potential PET-MAD, which also proposed the steps, and relaxed on r²SCAN+rVV10's forces at the k-point (¼, ¼, ¼). Values in r²SCAN, PBEsol and LDA are each relaxed again in that functional, on its own lattice, and HSE06's are single points on the r²SCAN+rVV10 structures. Energies, gaps and charges are taken on four k-points that include Γ, after a search for lower electronic states, which also tries spin in the main method, and in the others if the gap is narrow. A gap is between the last filled and the first empty level there, a defect's included. The smooth cutoff is centred at 570 eV, or 510 eV in HSE06. The film is a bulk cell with no surfaces, whose plane is held at this strain from the same composition's stress-free wurtzite phase (positive is tensile). Its height is free. The cations are in one fixed quasi-random arrangement. Coordinations are Hoppe's effective ones, with their weighted bond lengths. The dopants' and vacancies' sites aren't searched again in the reversed state, so it can differ in energy. Uniform reversal is a climbing elastic band on which the columns of atoms along c are held in step. The atoms are otherwise free. A barrier is its top over the starting state. That top wasn't tested for a second unstable direction, so a lower way may lie beside it. The polarisation is half the charge that a reversal moves along c, by Berry phases. Those phases, and the images' and the reversed state's energies, are at (¼, ¼, ¼). The steepest slope is the field along c at which the band's own path would run downhill throughout. Nothing is relaxed in a field, so it only estimates the intrinsic coercive field. Real films switch by nuclei and moving walls, at lower fields. The free path holds no atoms, and its barrier depends on the cell's size. It was searched with PET-MAD, on which its way between the saddles rests. The other methods have only the saddle that is highest in the main one.", "known_errors": ["The checks against measurements give mean differences, for r²SCAN+rVV10 unless another method is named. Our marks were set beforehand. A value's is in brackets, and changes between compositions or stresses have to be within 50% of their size, with 80% going the right way.", "The polarisation, against the remanent one of AlScN, AlBN, AlYN, AlGdN, GaScN and ZnMgO films: 7% off on 15 values (mark 10%); the changes are 37% off; 6 of 6 go the right way. This met our marks.", "The steepest slope of a uniform reversal's energy against its polarisation, in stress-free cells, against alloy films' coercive fields: 4.0 times as large on 9 values (mark 50%). This missed our marks. In clamped AlScN it's 6 times. Films switch by nuclei and moving walls.", "That slope's relative changes, against those of coercive fields: the changes are 39% off; 12 of 14 go the right way. This met our marks.", "Barriers have no measured values. Other dopants weren't checked, nor the effects of vacancies.", "VASP's r²SCAN+rVV10 differs by 1% on 6 barriers (of 228 meV per formula unit on average).", "In undoped crystals, on 24 barriers (of 409 meV per formula unit on average), the differences from the RPA are 3% for r²SCAN+rVV10, 4% for r²SCAN, 8% for PBEsol, 4% for LDA and 2% for HSE06.", "The free path is searched twice, the second time harder, and the lower sound one is kept. ", "Our DFT code warns that the Berry phases' mesh is coarse, but 2×2×4 k-points changed 7 polarisations by 0.2% at most.", "Another quasi-random arrangement of the dopants changed 12 uniform barriers by 4% on average, and 19 meV per formula unit at most."], "starting_state": {"r²SCAN+rVV10": {"a_A": 3.485, "c_A": 5.037, "c_over_a": 1.445, "mean_u": 0.4107, "least_and_most_buckling_of_a_column_A": [0.15, 0.66], "volume_per_cation_site_A3": 26.49, "by_element": {"Al": {"coordination": 3.9, "bond_A": 1.933, "bader_charge_e": 2.47}, "Sc": {"coordination": 4.1, "bond_A": 2.129, "bader_charge_e": 1.88}, "La": {"coordination": 4.3, "bond_A": 2.393, "bader_charge_e": 1.81}, "N": {"coordination": 3.4, "bond_A": 2.005, "bader_charge_e": -2.17}}, "mean_stress_in_the_plane_GPa": 3.8}, "gap_eV": {"r²SCAN+rVV10": 2.4, "HSE06": 3.15}}, "uniform_reversal": {"by the layered hexagonal structure": {"motion": "Each buckled layer flattens, and buckles the other way.", "barrier_meV_per_formula_unit": {"r²SCAN+rVV10": 177.4, "r²SCAN": 183.6, "PBEsol": 142.7, "LDA": 141.6, "HSE06": 179.7}, "polarisation_uC_per_cm2": {"r²SCAN+rVV10": 83.5, "r²SCAN": 84.0, "PBEsol": 80.6, "LDA": 81.0}, "steepest_slope_as_a_field_there_and_back_MV_per_cm": {"r²SCAN+rVV10": [18.6, 20.5], "r²SCAN": [18.9, 20.6], "PBEsol": [15.5, 18.0], "LDA": [15.9, 20.1]}, "reversed_state's_energy_meV_per_formula_unit": {"r²SCAN+rVV10": 7.9, "r²SCAN": 8.2, "PBEsol": 6.4, "LDA": 7.0}, "r²SCAN+rVV10": {"anions'_mean_travel_against_the_cations_A": 0.897, "effective_charge_of_an_anion_over_that_travel_e": -3.08, "images": {"charge_switched_uC_per_cm2": [0.0, 2.2, 7.9, 20.0, 39.6, 61.4, 84.0, 118.7, 149.8, 160.6, 164.8, 166.2, 166.9], "energy_meV_per_formula_unit": [0.0, 3.3, 19.0, 54.7, 110.9, 159.0, 177.0, 137.9, 60.0, 29.9, 16.3, 9.8, 7.9], "largest_force_left_eV_per_A": 0.05}}, "top": {"r²SCAN+rVV10": {"a_A": 3.485, "c_A": 4.723, "c_over_a": 1.355, "mean_u": 0.5005, "least_and_most_buckling_of_a_column_A": [-0.02, 0.05], "volume_per_cation_site_A3": 24.84, "by_element": {"Al": {"coordination": 3.6, "bond_A": 1.912, "bader_charge_e": 2.48}, "Sc": {"coordination": 4.4, "bond_A": 2.112, "bader_charge_e": 1.87}, "La": {"coordination": 4.4, "bond_A": 2.365, "bader_charge_e": 1.78}, "N": {"coordination": 3.4, "bond_A": 1.988, "bader_charge_e": -2.16}}, "mean_stress_in_the_plane_GPa": -7.5}, "gap_eV": {"r²SCAN+rVV10": 1.43, "HSE06": 2.03}}}}, "lowest_free_path_found": {"search": "PET-MAD relaxed 10 paths, towards 1 reversed state. The one that was kept, by its r²SCAN+rVV10 top, began as the route by the layered hexagonal structure, taken by single columns. It has 12 high summits in PET-MAD, of which r²SCAN+rVV10 refined 1.", "barrier_meV_per_formula_unit": {"r²SCAN+rVV10": 28.0, "r²SCAN": 26.6, "PBEsol": 24.9, "LDA": 25.5, "HSE06": 24.9}, "PET-MAD": {"deepest_well_on_the_way_under_both_polar_states_meV_per_formula_unit": 10}, "r²SCAN+rVV10": {"barrier_eV_per_cell": 1.34, "barrier_over_the_lowest_uniform_one": 0.16, "columns_at_the_top": {"under a fifth of the way": 4, "on their way": 4, "over four fifths of the way": 16}}, "top": {"r²SCAN+rVV10": {"a_A": 3.485, "c_A": 5.062, "c_over_a": 1.452, "mean_u": 0.5441, "least_and_most_buckling_of_a_column_A": [-0.69, 0.64], "volume_per_cation_site_A3": 26.62, "by_element": {"Al": {"coordination": 3.9, "bond_A": 1.931, "bader_charge_e": 2.47}, "Sc": {"coordination": 4.2, "bond_A": 2.136, "bader_charge_e": 1.88}, "La": {"coordination": 4.2, "bond_A": 2.396, "bader_charge_e": 1.82}, "N": {"coordination": 3.4, "bond_A": 2.006, "bader_charge_e": -2.17}}, "mean_stress_in_the_plane_GPa": 3.5}, "gap_eV": {"r²SCAN+rVV10": 2.54, "HSE06": 3.29}}}, "changes": {"from": "Al0.67Sc0.33N with La on 16.7% of the cation sites, as a (0001) film at 0% biaxial strain", "the barrier to uniform reversal by the layered hexagonal structure, in meV per formula unit": {"r²SCAN+rVV10": -76.8, "r²SCAN": -74.0, "PBEsol": -74.3, "LDA": -74.3, "HSE06": -75.7, "methods_agree_on_the_sign": "yes"}, "the barrier on the lowest free path found, in meV per formula unit": {"r²SCAN+rVV10": -7.7, "r²SCAN": -6.4, "PBEsol": -7.5, "LDA": -9.1, "HSE06": -6.4, "methods_agree_on_the_sign": "yes"}, "the polarisation that reverses by the layered hexagonal structure, in μC/cm²": {"r²SCAN+rVV10": -11.9, "r²SCAN": -11.6, "PBEsol": -13.0, "LDA": -13.5, "methods_agree_on_the_sign": "yes"}}, "r²SCAN+rVV10_structure_at_the_top_by_the_layered_hexagonal_structure": {"cell_A": [[10.455, 0.0, 0.0], [0.0, 12.073, 0.0], [0.0, 0.0, 9.446]], "fractional_positions": {"Al": "0.9991 0.0004 0.9960; 0.1656 0.2412 0.9853; 0.0014 0.1517 0.2039; 0.9965 0.9961 0.4632; 0.9930 0.1443 0.7580; 0.1626 0.9304 0.2238; 0.0345 0.4990 0.4671; 0.9964 0.6773 0.7420; 0.1572 0.9272 0.7364; 0.3366 0.1637 0.2195; 0.5125 0.4049 0.2411; 0.5092 0.2457 0.4651; 0.3554 0.5073 0.9974; 0.4769 0.7588 0.9990; 0.4960 0.9273 0.2091; 0.4702 0.7576 0.4512; 0.4911 0.9251 0.7503; 0.8476 0.2369 0.0064; 0.6670 0.1700 0.2028; 0.8393 0.2377 0.4439; 0.6732 0.1608 0.7550; 0.8236 0.9266 0.2017; 0.6452 0.4948 0.4548; 0.8420 0.9224 0.7592", "Sc": "0.1978 0.4084 0.2228; 0.0292 0.4977 0.9879; 0.1514 0.7613 0.9744; 0.1461 0.7691 0.4886; 0.3233 0.0012 0.9842; 0.4971 0.2532 0.9841; 0.3388 0.9967 0.4736; 0.3354 0.1602 0.7361; 0.5189 0.4010 0.6950; 0.3149 0.6787 0.2223; 0.3631 0.5229 0.4542; 0.3153 0.6816 0.7309; 0.6624 0.0049 0.9807; 0.8634 0.4011 0.2397; 0.8116 0.7608 0.9751; 0.6295 0.6683 0.2214", "La": "0.1475 0.2392 0.4787; 0.2106 0.4168 0.7301; 0.9753 0.6776 0.2346; 0.6781 0.0131 0.4820; 0.8723 0.3903 0.7109; 0.6912 0.4907 0.9650; 0.8037 0.7384 0.4931; 0.6255 0.6645 0.7247", "N": "0.9934 0.9949 0.2142; 0.1677 0.2293 0.2109; 0.9667 0.1406 0.4685; 0.1945 0.4373 0.4582; 0.9984 0.9941 0.7463; 0.1441 0.2258 0.7516; 0.0039 0.1574 0.9956; 0.2053 0.4089 0.9919; 0.0305 0.4944 0.2125; 0.1590 0.7779 0.2276; 0.9997 0.6480 0.5008; 0.1564 0.9401 0.4711; 0.0377 0.5259 0.7448; 0.1415 0.7727 0.7341; 0.9829 0.6709 0.9778; 0.1526 0.9283 0.9900; 0.3332 0.0062 0.2244; 0.4979 0.2459 0.2164; 0.3617 0.1652 0.4801; 0.5041 0.3988 0.4606; 0.3261 0.9920 0.7352; 0.5174 0.2327 0.7353; 0.3257 0.1696 0.9756; 0.4981 0.4191 0.9787; 0.3716 0.5056 0.2256; 0.4737 0.7740 0.2138; 0.3145 0.6899 0.4708; 0.4985 0.9027 0.4749; 0.3946 0.5279 0.7278; 0.4648 0.7783 0.7389; 0.3234 0.6657 0.9843; 0.4931 0.9142 0.9859; 0.6599 0.0093 0.2144; 0.8395 0.2275 0.2162; 0.6735 0.2026 0.4652; 0.9135 0.3815 0.4528; 0.6626 0.9976 0.7505; 0.8363 0.2060 0.7370; 0.6796 0.1778 0.9928; 0.8787 0.3876 0.9871; 0.6797 0.4801 0.2558; 0.7809 0.7764 0.2182; 0.5903 0.6438 0.4484; 0.8615 0.9080 0.4768; 0.6840 0.4828 0.6655; 0.8382 0.7653 0.7536; 0.6309 0.6780 0.9893; 0.8395 0.9312 0.9856"}}, "run_times": ["one route's r²SCAN+rVV10 relaxations and elastic bands in our DFT code, with starts and steps from PET-MAD (96 atoms): 2,063 s on 8 vCPUs (Intel Xeon).", "a search for paths with PET-MAD, and its r²SCAN+rVV10 saddles in our DFT code, 2 runs (96 atoms): 3,350 to 6,230 s each on 16 vCPUs (Intel Xeon).", "r²SCAN+rVV10 single points in our DFT code, with a search for lower electronic states and Bader charges (96 atoms): 569 s on 8 vCPUs (AMD EPYC).", "the phases, bands and saddle relaxed again in r²SCAN, in our DFT code, with steps from PET-MAD (96 atoms): 989 s on 8 vCPUs (Intel Xeon).", "r²SCAN single points in our DFT code, with a search for lower electronic states (96 atoms): 449 s on 8 vCPUs (AMD EPYC).", "the phases, bands and saddle relaxed again in PBEsol, in our DFT code, with steps from PET-MAD (96 atoms): 644 s on 8 vCPUs (AMD EPYC).", "PBEsol single points in our DFT code, with a search for lower electronic states (96 atoms): 78 s on 8 vCPUs (AMD EPYC).", "the phases, bands and saddle relaxed again in LDA, in our DFT code, with steps from PET-MAD (96 atoms): 600 s on 8 vCPUs (AMD EPYC).", "LDA single points in our DFT code, with a search for lower electronic states (96 atoms): 179 s on 8 vCPUs (Intel Xeon).", "HSE06 single points in our DFT code, with a search for lower electronic states (96 atoms): 2,606 s on 16 vCPUs (Intel Xeon).", "r²SCAN+rVV10 single points in our DFT code, with a search for lower electronic states and Berry phases (96 atoms): 758 s on 8 vCPUs (Intel Xeon).", "r²SCAN single points in our DFT code, with a search for lower electronic states and Berry phases (96 atoms): 1,278 s on 8 vCPUs (Intel Xeon).", "PBEsol single points in our DFT code, with a search for lower electronic states and Berry phases (96 atoms): 121 s on 8 vCPUs (AMD EPYC).", "LDA single points in our DFT code, with a search for lower electronic states and Berry phases (96 atoms): 137 s on 8 vCPUs (AMD EPYC 9755)."]}